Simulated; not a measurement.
{"formula": "Mg3Mn2O8", "space_group": "Cmce", "property": "phonon spectrum", "method": {"name": "harmonic phonons by finite displacements in r²SCAN+U", "program": "The DFT code for the forces and phonopy 4.13 for the interpolation, with our own scripts for the force constants and sums", "known_error": "In our tests of r²SCAN on magnetic insulators, mostly with a U, the highest optical frequency at Γ, without any longitudinal shift, was typically 1% from the measured one and at worst 35% (17 crystals), and the entropy, which lacks the spins' part, up to 22% too low (4)."}, "notes": ["The force constants are from frozen waves at 6 distinct wavevectors, on a superlattice that is at least 12 Å across.", "The LO–TO splitting is from Born charges and ε∞ found by perturbation theory with PBEsol+U, on the crystal as relaxed in PBEsol+U, with a U of 3.9 eV on Mn, so the longitudinal modes and the highest frequency are less sure than the rest.", "The optical frequencies at Γ are without the shift of the longitudinal modes.", "The sums over the modes are given whether or not the crystal survives to each temperature, and leave out anharmonicity, thermal expansion and the spins' part.", "An instability between the calculated wavevectors could be missed, as could a weak one to a uniform strain.", "The Debye temperature is that of a Debye spectrum with the same mean frequency, and can lie far from the usual one, which rests on the sound waves.", "The dispersion's lines are in the reciprocal axes of the conventional cell, and run from Γ up to the wave that doubles the primitive cell. A point with * is interpolated, which is least sure for the lowest branches, and can make a real mode imaginary. At ζ = 0 the longitudinal modes have their shift for that direction.", "Wavevectors q are in the reciprocal axes of the conventional cell. After ≡ comes the shortest equivalent one.", "The remaining notes are on the crystal's structure and ground state.", "In our tests on oxides, the gap in r²SCAN with a U missed measured ones by 0.5 eV on average, and was about as often too wide as too narrow.", "r²SCAN+U can choose the wrong magnetic order, or give one to a crystal that really has none."], "structure": {"cell": {"a": 6.03, "b": 11.301, "c": 8.221}, "sites": [["Mg", "4a", 0, 0, 0], ["Mg", "8e", 0.25, 0.1367, 0.25], ["Mn", "8f", 0, 0.12, 0.6202], ["O", "8f", 0, 0.0039, 0.2472], ["O", "8f", 0, 0.2467, 0.7281], ["O", "16g", 0.2278, 0.1187, 0.5029]], "relaxed_in": "r²SCAN+U (U = 1.7 eV on Mn)", "starting_structure": "a guess, made by putting other elements into another crystal's structure, and relaxing or resizing it with learned potentials"}, "values": {"has_imaginary_modes": false, "highest_frequency_cm-1": 909, "optical_frequencies_at_gamma_cm-1": [133, 151, 158, 159, 160, 176, 178, 182, 198, 200, 200, 200, 206, 209, 213, 227, 238, 247, 250, 262, 265, 276, 278, 282, 288, 290, 294, 295, 310, 326, 327, 328, 328, 334, 337, 351, 356, 359, 370, 378, 379, 386, 392, 394, 406, 407, 416, 433, 433, 434, 444, 445, 461, 472, 474, 488, 496, 497, 498, 656, 660, 670, 706, 769, 778, 789, 789, 797, 811, 827, 828, 833, 844, 845, 868], "highest_longitudinal_frequency_at_gamma_cm-1": 902, "frequencies_at_zone_boundary_cm-1": {"q = (0, 0, 1/2)": [78, 78, 91, 91, 140, 140, 155, 155, 170, 170, 173, 173, 203, 203, 203, 203, 216, 216, 235, 235, 255, 255, 258, 258, 275, 275, 293, 293, 296, 296, 317, 317, 319, 319, 332, 332, 355, 355, 359, 359, 359, 359, 372, 372, 382, 382, 401, 401, 421, 421, 440, 440, 442, 442, 459, 459, 473, 473, 491, 491, 497, 497, 667, 667, 714, 714, 774, 774, 794, 794, 805, 805, 829, 829, 846, 846, 877, 877], "q = (1, 0, 0) ≡ (0, 1, 0)": [91, 111, 124, 147, 147, 149, 158, 162, 177, 177, 177, 189, 191, 192, 202, 216, 222, 225, 226, 227, 228, 258, 262, 263, 266, 272, 277, 278, 285, 287, 292, 315, 317, 327, 327, 333, 335, 349, 354, 366, 371, 376, 376, 383, 385, 395, 401, 402, 404, 433, 440, 442, 445, 456, 474, 477, 478, 487, 491, 500, 503, 504, 644, 649, 662, 721, 753, 762, 787, 801, 806, 814, 828, 830, 836, 845, 873, 909], "q = (1, 0, 1/2) ≡ (0, 1, 1/2)": [118, 118, 130, 130, 141, 141, 147, 147, 178, 178, 179, 179, 205, 205, 220, 220, 222, 222, 226, 226, 248, 248, 259, 259, 264, 264, 272, 272, 296, 296, 302, 302, 308, 308, 337, 337, 341, 341, 356, 356, 359, 359, 378, 378, 390, 390, 393, 393, 438, 438, 443, 443, 450, 450, 476, 476, 489, 489, 501, 501, 501, 501, 654, 654, 686, 686, 757, 757, 786, 786, 810, 810, 832, 832, 836, 836, 895, 895], "q = (1/2, 1/2, 0)": [124, 124, 128, 128, 148, 148, 166, 166, 180, 180, 186, 186, 191, 191, 214, 214, 225, 225, 233, 233, 245, 245, 256, 256, 268, 268, 295, 295, 308, 308, 316, 316, 324, 324, 337, 337, 349, 349, 360, 360, 369, 369, 378, 378, 390, 390, 396, 396, 409, 409, 417, 417, 427, 427, 450, 450, 485, 485, 497, 497, 506, 506, 656, 656, 671, 671, 770, 770, 805, 805, 817, 817, 832, 832, 852, 852, 880, 880], "q = (1/2, 1/2, 1/2)": [129, 129, 135, 135, 150, 150, 151, 151, 172, 172, 191, 191, 201, 201, 206, 206, 224, 224, 229, 229, 247, 247, 258, 258, 276, 276, 294, 294, 309, 309, 310, 310, 328, 328, 330, 330, 346, 346, 361, 361, 369, 369, 370, 370, 376, 376, 387, 387, 410, 410, 425, 425, 437, 437, 461, 461, 483, 483, 495, 495, 516, 516, 661, 661, 662, 662, 784, 784, 789, 789, 822, 822, 827, 827, 854, 854, 880, 880]}, "dispersion_cm-1": {"(ζ, 0, 0)": {"ζ = 0": [0, 0, 0, 133, 151, 158, 159, 160, 177, 178, 182, 198, 199, 200, 200, 206, 209, 213, 227, 238, 247, 250, 262, 265, 276, 282, 288, 290, 294, 295, 310, 312, 326, 328, 328, 334, 337, 339, 351, 356, 370, 378, 379, 382, 386, 392, 406, 407, 412, 416, 433, 433, 434, 444, 445, 461, 472, 488, 496, 497, 498, 514, 656, 660, 670, 706, 769, 778, 789, 797, 811, 827, 828, 833, 844, 845, 868, 882], "ζ = 1/2*": [116, 123, 131, 133, 147, 150, 152, 162, 175, 178, 182, 184, 199, 204, 206, 215, 224, 230, 233, 237, 247, 251, 252, 258, 258, 281, 292, 294, 298, 310, 313, 319, 329, 333, 334, 339, 342, 348, 358, 360, 368, 372, 373, 382, 387, 387, 393, 399, 402, 415, 417, 421, 426, 429, 446, 458, 483, 487, 492, 501, 502, 517, 658, 660, 660, 673, 760, 782, 791, 812, 819, 825, 832, 835, 836, 857, 881, 882], "ζ = 1": [91, 111, 124, 147, 147, 149, 158, 162, 177, 177, 177, 189, 191, 192, 202, 216, 222, 225, 226, 227, 228, 258, 262, 263, 266, 272, 277, 278, 285, 287, 292, 315, 317, 327, 327, 333, 335, 349, 354, 366, 371, 376, 376, 383, 385, 395, 401, 402, 404, 433, 440, 442, 445, 456, 474, 477, 478, 487, 491, 500, 503, 504, 644, 649, 662, 721, 753, 762, 787, 801, 806, 814, 828, 830, 836, 845, 873, 909]}, "(0, ζ, 0)": {"ζ = 0": [0, 0, 0, 133, 151, 158, 159, 160, 176, 178, 182, 199, 200, 200, 202, 206, 209, 213, 227, 238, 247, 250, 262, 265, 278, 278, 282, 288, 290, 294, 310, 321, 326, 327, 328, 333, 334, 337, 351, 356, 359, 370, 378, 386, 392, 394, 406, 407, 416, 433, 433, 434, 444, 445, 452, 461, 472, 474, 489, 496, 497, 498, 656, 660, 706, 734, 769, 778, 789, 789, 797, 811, 827, 828, 844, 845, 845, 902], "ζ = 1/2*": [56, 63, 110, 147, 149, 155, 158, 161, 176, 179, 181, 193, 197, 200, 202, 203, 209, 215, 225, 235, 238, 257, 260, 262, 264, 272, 272, 288, 288, 308, 309, 312, 320, 324, 329, 331, 339, 342, 354, 358, 365, 374, 377, 384, 394, 397, 398, 405, 418, 430, 433, 437, 445, 449, 464, 474, 475, 480, 489, 498, 498, 500, 650, 654, 687, 728, 759, 768, 788, 799, 802, 807, 829, 833, 835, 843, 863, 906], "ζ = 1": [91, 111, 124, 147, 147, 149, 158, 162, 177, 177, 177, 189, 191, 192, 202, 216, 222, 225, 226, 227, 228, 258, 262, 263, 266, 272, 277, 278, 285, 287, 292, 315, 317, 327, 327, 333, 335, 349, 354, 366, 371, 376, 376, 383, 385, 395, 401, 402, 404, 433, 440, 442, 445, 456, 474, 477, 478, 487, 491, 500, 503, 504, 644, 649, 662, 721, 753, 762, 787, 801, 806, 814, 828, 830, 836, 845, 873, 909]}, "(0, 0, ζ)": {"ζ = 0": [0, 0, 0, 133, 151, 158, 159, 160, 176, 178, 182, 198, 200, 200, 200, 206, 209, 213, 227, 238, 250, 256, 264, 265, 276, 278, 282, 288, 290, 294, 295, 310, 327, 327, 328, 328, 334, 337, 356, 359, 370, 378, 379, 386, 390, 392, 394, 407, 416, 433, 433, 433, 444, 445, 449, 461, 472, 474, 488, 496, 498, 500, 656, 670, 706, 718, 769, 778, 789, 789, 797, 827, 828, 833, 844, 845, 868, 872], "ζ = 1/4*": [40, 47, 75, 113, 130, 156, 159, 168, 174, 175, 179, 181, 191, 198, 206, 210, 214, 223, 234, 235, 243, 255, 261, 267, 277, 278, 282, 289, 290, 297, 304, 308, 325, 329, 330, 334, 340, 342, 357, 359, 365, 375, 378, 378, 383, 390, 391, 412, 415, 428, 435, 437, 444, 446, 449, 463, 472, 474, 489, 496, 496, 498, 660, 670, 709, 717, 771, 777, 791, 793, 796, 819, 828, 832, 845, 845, 873, 875], "ζ = 1/2": [78, 78, 91, 91, 140, 140, 155, 155, 170, 170, 173, 173, 203, 203, 203, 203, 216, 216, 235, 235, 255, 255, 258, 258, 275, 275, 293, 293, 296, 296, 317, 317, 319, 319, 332, 332, 355, 355, 359, 359, 359, 359, 372, 372, 382, 382, 401, 401, 421, 421, 440, 440, 442, 442, 459, 459, 473, 473, 491, 491, 497, 497, 667, 667, 714, 714, 774, 774, 794, 794, 805, 805, 829, 829, 846, 846, 877, 877]}}, "density_of_states": {"bin_width_cm-1": 50, "percent_of_modes": [0, 1, 6, 10, 11, 9, 11, 12, 9, 8, 2, 0, 0, 5, 0, 5, 8, 3, 0]}, "mean_frequency_cm-1": 406, "mean_frequency_by_element_cm-1": {"Mg": 313, "Mn": 365, "O": 451}, "debye_temperature_of_the_mean_frequency_K": 778, "widest_gap_cm-1": 124, "branch_groups": [{"branches": 62, "range_cm-1": [0, 520], "kinetic_energy_percent": {"O": 57, "Mg": 29, "Mn": 14}}, {"branches": 4, "range_cm-1": [644, 734], "kinetic_energy_percent": {"O": 76, "Mn": 22}}, {"branches": 12, "range_cm-1": [753, 909], "kinetic_energy_percent": {"O": 80, "Mn": 19}}], "zero_point_energy_meV_per_atom": 75.5, "vibrational_free_energy_meV_per_atom": {"50 K": 75, "100 K": 75, "200 K": 68, "298 K": 55, "600 K": -20, "1000 K": -173}, "vibrational_entropy_J_per_K_mol_atoms": {"50 K": 0.5, "100 K": 2.8, "200 K": 9.7, "298 K": 16.1, "600 K": 30.6, "1000 K": 42.6}, "isochoric_heat_capacity_J_per_K_mol_atoms": {"50 K": 1.4, "100 K": 6.1, "200 K": 13.9, "298 K": 18.1, "600 K": 22.7, "1000 K": 24.1}, "isochoric_specific_heat_at_298_K_J_per_g_K": 0.756, "mean_on_site_force_constant_N_per_m": {"Mg": 160, "Mn": 653, "O": 239}, "rms_displacement_along_one_axis_at_298_K_Å": {"Mg": 0.078, "Mn": 0.063, "O": 0.08}, "rms_displacement_along_one_axis_at_0_K_Å": {"Mg": 0.051, "Mn": 0.037, "O": 0.056}, "rms_displacement_by_axis_at_298_K_Å": {"Mg": {"a": 0.072, "b": 0.084, "c": 0.077}, "Mn": {"a": 0.066, "b": 0.06, "c": 0.063}, "O": {"a": 0.078, "b": 0.081, "c": 0.08}}}, "ground_state": {"method": "r²SCAN+U", "program": "dft", "energy_above_hull_meV_per_atom": 205, "magnetic_order": "antiferromagnetic"}, "notes_on_the_results": {"notes": ["The zone's boundary is listed only where a wave doubles the cell. The softest mode there has 39% of its kinetic energy on O, 34% on Mn and 27% on Mg, and moves the atoms mostly along b. Mg moves furthest.", "The forces are those of its calculated antiferromagnetic order at 0 K."]}, "run_times": {"this_property": ["r²SCAN+U single point, 105 runs (spin-polarised): from 34 s (52 atoms, 64 k-points) to 7.0 min (104 atoms, 32 k-points) on 16 vCPUs, summing to 3.1 h.", "PBEsol+U single point, 2 runs (52 atoms, 16 k-points, spin-polarised): 28 to 37 s each on 4 vCPUs (Intel Xeon).", "PBEsol+U single point (52 atoms, 72 k-points, spin-polarised): 22 s on 16 vCPUs (AMD EPYC).", "PBEsol+U search for the lowest filling of the orbitals (52 atoms, 8 k-points, spin-polarised, light settings): 49 s on 4 vCPUs (Intel Xeon).", "PBEsol+U relaxation (52 atoms, 16 k-points, spin-polarised, 5 steps): 17 s on 16 vCPUs (AMD EPYC).", "PBEsol+U single point with band energies, 2 runs (52 atoms, 72 k-points, spin-polarised): 33 s (bands at 4 k-points) and 37 s (bands at 42 k-points) on 16 vCPUs.", "PBEsol+U DFPT permittivity and Born charges with their ground state (52 atoms, 54 k-points, further k-points of its own for the field's response, spin-polarised): 1.8 min on 16 vCPUs (AMD EPYC).", "phonopy, phonon spectrum and thermal properties from given force constants (26 atoms): 7 s on 4 vCPUs (AMD EPYC).", "phonopy, phonon density of states from given force constants (26 atoms): 4 s on 4 vCPUs (AMD EPYC).", "phonopy, phonon dispersion from given force constants (26 atoms): 2 s on 4 vCPUs (AMD EPYC).", "Together these used 51 vCPU-hours."]}}